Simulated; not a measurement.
{"material": "amorphous SiO₂/largely crystalline HfO₂ with an oxide layer of 50% Ge and 50% V, at 3.6×10¹⁴ cations/cm²", "family": "thinner and thicker dipole layers between amorphous silica and largely crystalline hafnia", "design": {"dopant": "V", "codopant": "Ge", "share": 50, "cations": 4}, "added_cations_1e14_per_cm2": {"Ge": 1.81, "V": 1.81}, "method": "Learned potentials made this structure. NEP89 quenched the two films, and PET-MAD relaxed them, and then, with every mass set to 25 u, melted the middle of the stack at 5000 K, held it at 3200 K for 4.5 ps, cooled it to 1400 K in 9 ps and then to 100 K, and relaxed it. r²SCAN at 500 eV (PAW, Γ point, dipole correction) then relaxed it for up to 12 steps, towards 0.12 eV/Å. Atoms tagged 0 stayed where the potentials put them, and those tagged 2 moved as one body. The undoped stacks' and crystalline oxides' values were calculated beforehand in the DFT code, with the same PAW files. A threshold shift is the vacuum step of a blank, which is the same stack with a layer of HfO₂, less this stack's. The blank's layer has as many cations as this one. What HSE06 adds to the blank is taken from a blank with eight. No cell was tested for whether bonds still join the silica to the hafnia.", "check_against_measurements": "At this dose the method failed its check. With La, Al and Y, mean shifts from the blank were 0.165 V off, where predicting no shift gives 0.166, though the three came out in the measured order. From the stack with no layer, which wasn't the check's zero, they were 0.05 V off. The measured values were interpolated or scaled from other doses, and the other elements and quantities are unchecked at this one. No measured shift was compared for Ge. No measured shift was compared for V.", "limits": "There is no silicon channel, gate metal or fixed charge, and the layer was put at the interface by hand. The potentials have no explicit long-range electrostatics. PET-MAD's energies favour large dipoles more than r²SCAN's do, so it probably exaggerates differences between layers. The slab's free faces can set its gap. The melt's height is fixed by an assumed volume for each oxide, which the added thickness mostly repeats.", "note": "This is one small glass. Its step scatters from glass to glass by 0.6 to 1.2 V, depending on the layer, so only the mean of many is a prediction. A state's shares are as the DFT code divides it among the atoms, and another division would give other shares.", "zero_of_the_shifts": "The blank only adds HfO₂ to HfO₂, which should shift nothing, yet its vacuum step lies 0.21 ± 0.05 V from that of the stack with no layer, for an unknown cause. So the zero of these shifts is unsure by about that much, and those from the blank were mostly more negative than the measured ones. This layer's mean shift is negative from the blank and positive from the stack with no layer, so the calculation doesn't show which way it moves a threshold.", "threshold_shift_of_all_cells_V": {"mean": -0.14, "standard_error": 0.072, "cells": 121, "mean_from_the_stack_with_no_layer": 0.063}, "r2SCAN": {"vacuum_step_hafnia_less_silica_eV": -1.382, "slab_gap_eV": 2.406, "highest_filled_state_shares": {"O": 0.95, "Si": 0.0, "Hf": 0.05, "Ge": 0.0, "V": 0.0}, "lowest_empty_state_shares": {"O": 0.26, "Si": 0.0, "Hf": 0.03, "Ge": 0.0, "V": 0.72}, "threshold_shift_V": -0.405, "largest_force_left_eV_per_angstrom": 0.119, "dopants": {"Ge": {"effective_coordination_number": 4.43, "oxygen_bond_angstrom": 1.789, "share_of_its_oxygens_on_Si": 0.44, "share_of_its_oxygens_on_Hf": 0.44}, "V": {"effective_coordination_number": 4.01, "oxygen_bond_angstrom": 1.753, "share_of_its_oxygens_on_Si": 0.12, "share_of_its_oxygens_on_Hf": 0.62}}, "Si_O_Si_bridges": 44, "oxygens_on_one_Si": 8, "O_O_bonds": 0}, "structure_from_the_learned_potentials": {"cell_angstrom": [10.5, 10.5, 28.0], "elements": "O O O O O Si Si O Si Si Si Si O O O O O O Si O O O Si O Si Si O Si Si O O O O O O Si O O O O Si O O O O Si Si Si O O O Si Si Si O O O O O O O Si O O O Si O O Si Si O O Hf O O O Hf Hf O O O O Hf O O Hf O O Hf O Hf O O O Hf O O O O O Hf Hf O O O O O O O Hf O O O O O O O Hf Hf Hf Hf O O O O O Hf O O Hf Hf O O Hf Hf O O Hf Hf O Hf Hf O O O O O O Ge O Ge O V O O O V", "tags": "0001110111010010110000111011001110100011000101001010110000100111100011111221121121211121112222111222211222222112111211222111222222121121121112211111111111111", "positions_angstrom": [[0.65, 7.372, 8.597], [7.923, 1.244, 8.826], [8.606, 9.774, 5.813], [2.606, 3.29, 12.965], [3.66, 6.418, 11.209], [7.356, 7.04, 9.976], [7.054, 9.508, 6.256], [6.176, 8.112, 10.202], [8.082, 2.843, 9.173], [6.003, 4.371, 10.764], [3.577, 5.791, 7.188], [2.205, 9.051, 11.058], [9.646, 9.429, 8.121], [1.666, 3.479, 5.261], [8.848, 7.73, 10.128], [0.365, 2.667, 7.359], [0.054, 3.897, 12.401], [2.077, 4.508, 10.754], [6.63, 6.561, 6.991], [2.725, 1.775, 6.882], [2.504, 6.864, 6.589], [7.392, 6.573, 8.436], [3.939, 2.597, 12.129], [2.269, 0.104, 11.401], [8.356, 8.428, 14.312], [6.426, 0.661, 8.563], [5.562, 0.202, 9.87], [9.941, 2.729, 11.408], [10.016, 9.482, 6.552], [9.395, 3.806, 5.488], [9.298, 3.371, 10.081], [6.987, 5.695, 10.91], [4.368, 1.434, 13.109], [0.58, 0.2, 6.37], [4.312, 6.74, 16.476], [1.262, 1.297, 7.372], [8.175, 3.65, 7.801], [7.003, 2.709, 5.562], [6.781, 3.146, 10.082], [5.136, 3.727, 12.021], [0.353, 3.848, 6.212], [1.536, 0.612, 8.801], [5.041, 6.431, 7.28], [6.712, 8.482, 14.57], [3.737, 4.37, 6.442], [3.096, 6.828, 12.683], [5.783, 1.675, 5.871], [3.136, 2.977, 5.877], [4.344, 6.77, 13.676], [4.432, 2.27, 5.144], [0.727, 1.99, 10.847], [7.929, 3.869, 6.215], [3.361, 5.278, 10.109], [2.016, 1.243, 10.308], [6.676, 9.743, 7.828], [6.801, 7.912, 6.086], [5.627, 1.62, 7.506], [6.175, 0.134, 5.429], [4.817, 4.697, 9.742], [0.434, 5.36, 6.829], [0.163, 8.031, 6.136], [10.134, 8.389, 9.335], [0.69, 8.886, 10.474], [8.676, 9.402, 13.054], [2.369, 8.249, 12.455], [0.928, 6.899, 7.042], [2.892, 5.455, 8.619], [7.207, 5.324, 6.104], [5.118, 9.281, 10.577], [1.584, 4.412, 12.28], [3.353, 2.178, 10.631], [1.897, 5.774, 13.087], [1.525, 5.501, 18.671], [1.571, 0.187, 20.843], [10.316, 8.292, 22.853], [5.019, 1.153, 17.134], [5.232, 10.361, 13.886], [3.319, 1.603, 21.326], [5.19, 9.445, 12.186], [1.393, 7.027, 17.31], [6.82, 0.233, 22.798], [1.941, 0.906, 14.361], [10.317, 6.852, 21.33], [0.364, 3.605, 15.751], [6.951, 6.582, 19.203], [8.537, 5.421, 18.744], [5.067, 7.966, 21.039], [5.206, 8.56, 18.072], [1.634, 0.702, 18.636], [9.342, 8.859, 15.554], [5.068, 9.44, 22.428], [8.579, 5.438, 20.844], [3.318, 0.234, 22.799], [8.565, 7.964, 21.042], [4.98, 10.456, 18.642], [8.54, 4.165, 15.1], [10.273, 4.256, 18.224], [6.814, 8.292, 22.856], [5.068, 2.718, 21.036], [6.819, 5.482, 22.798], [5.068, 4.189, 22.427], [4.216, 3.006, 17.59], [4.38, 9.004, 15.256], [10.321, 5.483, 22.803], [3.318, 5.484, 22.801], [3.319, 8.294, 22.854], [8.579, 0.186, 20.844], [1.57, 5.436, 20.844], [10.32, 0.232, 22.801], [2.993, 8.317, 16.826], [1.673, 8.863, 15.508], [8.568, 2.715, 21.041], [3.246, 6.643, 19.18], [2.939, 9.688, 18.284], [2.531, 3.987, 18.12], [1.567, 7.965, 21.043], [0.325, 9.9, 17.635], [2.048, 2.678, 15.093], [3.316, 6.854, 21.328], [6.816, 6.853, 21.33], [1.568, 9.439, 22.429], [5.339, 4.532, 18.002], [10.145, 6.719, 19.143], [9.767, 1.012, 14.529], [5.073, 0.19, 20.843], [10.32, 3.042, 22.851], [8.568, 9.438, 22.428], [6.816, 3.044, 22.852], [1.571, 2.715, 21.039], [1.57, 4.188, 22.428], [8.641, 0.412, 18.695], [3.32, 3.043, 22.853], [3.762, 3.247, 15.708], [9.985, 8.08, 17.4], [6.817, 1.605, 21.328], [10.333, 1.389, 19.303], [6.818, 1.019, 19.167], [8.571, 4.188, 22.428], [5.092, 6.44, 18.43], [8.494, 9.026, 18.309], [0.643, 0.018, 15.559], [10.319, 1.602, 21.327], [5.069, 5.439, 20.842], [3.441, 1.562, 19.185], [3.576, 8.864, 10.14], [6.402, 5.929, 15.295], [8.832, 1.747, 12.046], [9.178, 1.732, 17.056], [5.255, 7.384, 15.05], [7.944, 3.988, 17.51], [8.551, 0.665, 13.397], [8.681, 6.813, 14.081], [9.473, 3.362, 16.809], [8.758, 6.423, 16.837], [1.645, 1.471, 16.79], [6.938, 0.797, 14.0], [8.085, 5.729, 15.327]]}, "structure_after_r2SCAN": {"cell_angstrom": [10.5, 10.5, 28.0], "elements": "O O O O O Si Si O Si Si Si Si O O O O O O Si O O O Si O Si Si O Si Si O O O O O O Si O O O O Si O O O O Si Si Si O O O Si Si Si O O O O O O O Si O O O Si O O Si Si O O Hf O O O Hf Hf O O O O Hf O O Hf O O Hf O Hf O O O Hf O O O O O Hf Hf O O O O O O O Hf O O O O O O O Hf Hf Hf Hf O O O O O Hf O O Hf Hf O O Hf Hf O O Hf Hf O Hf Hf O O O O O O Ge O Ge O V O O O V", "tags": "0001110111010010110000111011001110100011000101001010110000100111100011111221121121211121112222111222211222222112111211222111222222121121121112211111111111111", "positions_angstrom": [[0.65, 7.372, 8.597], [7.923, 1.244, 8.826], [8.606, 9.774, 5.813], [2.651, 3.252, 12.888], [3.708, 6.427, 11.175], [7.379, 7.062, 9.973], [7.054, 9.508, 6.256], [6.218, 8.143, 10.238], [8.106, 2.839, 9.169], [6.043, 4.405, 10.735], [3.577, 5.791, 7.188], [2.239, 9.053, 11.075], [9.646, 9.429, 8.121], [1.666, 3.479, 5.261], [8.873, 7.737, 10.126], [0.365, 2.667, 7.359], [0.096, 3.934, 12.348], [2.144, 4.5, 10.731], [6.63, 6.561, 6.991], [2.725, 1.775, 6.882], [2.504, 6.864, 6.589], [7.392, 6.573, 8.436], [4.004, 2.593, 12.057], [2.277, 0.107, 11.422], [8.432, 8.502, 14.274], [6.426, 0.661, 8.563], [5.592, 0.219, 9.891], [9.971, 2.755, 11.382], [10.016, 9.482, 6.552], [9.395, 3.806, 5.488], [9.357, 3.365, 10.028], [7.019, 5.722, 10.902], [4.499, 1.48, 13.058], [0.58, 0.2, 6.37], [4.513, 6.66, 16.414], [1.262, 1.297, 7.372], [8.175, 3.65, 7.801], [7.003, 2.709, 5.562], [6.827, 3.166, 10.095], [5.14, 3.777, 11.967], [0.353, 3.848, 6.212], [1.536, 0.612, 8.801], [5.041, 6.431, 7.28], [6.782, 8.544, 14.582], [3.737, 4.37, 6.442], [3.169, 6.816, 12.66], [5.783, 1.675, 5.871], [3.136, 2.977, 5.877], [4.444, 6.754, 13.616], [4.432, 2.27, 5.144], [0.758, 1.981, 10.872], [7.929, 3.869, 6.215], [3.417, 5.28, 10.086], [2.034, 1.232, 10.306], [6.676, 9.743, 7.828], [6.801, 7.912, 6.086], [5.627, 1.62, 7.506], [6.175, 0.134, 5.429], [4.876, 4.724, 9.684], [0.434, 5.36, 6.829], [0.163, 8.031, 6.136], [10.154, 8.4, 9.34], [0.73, 8.886, 10.468], [8.69, 9.467, 12.984], [2.4, 8.224, 12.458], [0.928, 6.899, 7.042], [2.892, 5.455, 8.619], [7.207, 5.324, 6.104], [5.166, 9.311, 10.633], [1.634, 4.41, 12.246], [3.393, 2.151, 10.579], [1.996, 5.74, 13.083], [1.69, 5.49, 18.554], [1.747, 0.293, 20.688], [10.491, 8.398, 22.698], [5.076, 1.07, 16.903], [5.289, 10.416, 13.955], [3.494, 1.71, 21.171], [5.247, 9.494, 12.242], [1.618, 6.922, 17.173], [6.996, 0.34, 22.642], [2.229, 0.841, 14.351], [10.492, 6.958, 21.174], [0.594, 3.678, 15.593], [7.106, 6.671, 19.041], [8.769, 5.664, 18.532], [5.243, 8.073, 20.884], [5.242, 8.566, 17.935], [1.776, 0.808, 18.515], [9.46, 9.046, 15.428], [5.244, 9.546, 22.272], [8.754, 5.544, 20.688], [3.493, 0.34, 22.644], [8.74, 8.07, 20.886], [5.133, 10.474, 18.498], [8.814, 4.223, 14.791], [10.388, 4.326, 18.08], [6.99, 8.399, 22.7], [5.243, 2.824, 20.88], [6.995, 5.589, 22.643], [5.244, 4.295, 22.271], [4.396, 2.982, 17.452], [4.39, 8.938, 15.194], [10.496, 5.589, 22.648], [3.494, 5.591, 22.646], [3.494, 8.4, 22.698], [8.754, 0.293, 20.688], [1.746, 5.543, 20.688], [10.496, 0.338, 22.646], [3.21, 8.269, 16.866], [1.599, 8.852, 15.757], [8.744, 2.821, 20.886], [3.404, 6.714, 19.021], [3.011, 9.723, 18.229], [2.741, 4.003, 17.996], [1.743, 8.071, 20.887], [0.343, 10.175, 17.53], [2.281, 2.689, 14.981], [3.492, 6.96, 21.173], [6.991, 6.96, 21.174], [1.744, 9.545, 22.273], [5.573, 4.438, 17.971], [10.392, 6.83, 19.01], [9.95, 1.109, 14.367], [5.248, 0.297, 20.687], [10.495, 3.148, 22.695], [8.744, 9.544, 22.273], [6.992, 3.15, 22.697], [1.746, 2.821, 20.884], [1.746, 4.294, 22.273], [8.86, 0.425, 18.532], [3.496, 3.149, 22.697], [3.973, 3.308, 15.574], [10.336, 8.194, 17.142], [6.993, 1.711, 21.172], [10.488, 1.539, 19.162], [6.978, 1.007, 18.946], [8.747, 4.295, 22.272], [5.262, 6.336, 18.348], [8.784, 9.034, 18.185], [0.783, 0.125, 15.467], [10.495, 1.708, 21.171], [5.245, 5.546, 20.686], [3.643, 1.62, 19.031], [3.627, 8.891, 10.183], [6.572, 5.931, 15.15], [8.827, 1.804, 12.008], [9.253, 1.947, 16.915], [5.384, 7.358, 14.975], [8.132, 4.436, 17.036], [8.614, 0.717, 13.369], [8.778, 6.906, 14.091], [9.665, 3.52, 16.571], [9.044, 6.655, 16.684], [1.822, 1.59, 16.686], [7.031, 0.816, 14.058], [8.249, 5.698, 15.298]]}, "run_times": ["melt and quench of 2 cells with the learned potential PET-MAD, 64 runs (157 atoms): 1,964 to 4,456 s each on 4 vCPUs (AMD EPYC, Intel Xeon).", "r²SCAN relaxation, 128 runs (157 atoms): 90 to 927 s each on 16 vCPUs (AMD EPYC, Intel Xeon).", "HSE06 single point, 4 runs (157 atoms): 409 to 701 s each on 16 vCPUs (AMD EPYC)."]}